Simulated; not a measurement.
{"defect": "interstitial O", "place": "0.6 Å into the amorphous SiO₂ from interface 1, the upper (001) face of Si₀.₇₅Ge₀.₂₅ under SiO₂", "stack": "HfO₂/SiO₂ on Si₀.₇₅Ge₀.₂₅(001)", "series": ["interstitial O beside site 237 in a stack of HfO₂/SiO₂ on Si(001), and in stacks of the same bonding, by the channel's share of Ge"], "model": "The clean cell has 289 atoms and is 10.9 × 10.9 Å in the plane. It repeats 16 Å of Si₀.₇₅Ge₀.₂₅, 6 Å of amorphous SiO₂, 10 Å of amorphous HfO₂ and 6 Å of amorphous SiO₂, with no vacuum. The cell is a periodic stack of 16 Å of Si₀.₇₅Ge₀.₂₅(001), at Si's r²SCAN lattice in the plane, and 10 Å of amorphous HfO₂, of about 9.5 g/cm³, with 6 Å of amorphous SiO₂ between them on each side. The alloy is ordered, and its outermost plane on each face is all Si. The channel's two faces have 24 Si–O and 4 Si–H bonds, and 2 Si–Si between their own atoms. The film has just enough oxygen to close every shell. The learned potentials NEP89 and PET-MAD melted the film and cooled it over about 160 ps, with restraints that kept the faces' chosen bonds, the layers and a small dipole, and kept it from crystallising. It was chosen from several such quenches for a clean gap and a weak field in the channel, in r²SCAN, as HfO₂/SiO₂ on Si(001), whose elements were then changed. r²SCAN made and undid 12 defects in it, to let it settle, and relaxed its atoms and its period. A real interface has many local structures, and this is only one model.", "method": "Plane-wave PAW DFT in our DFT code, with waves that fade out about a cutoff of 510 eV and end at 561, the one k-point (¼, ¼, ¼) and 0.01 eV of Gaussian smearing. The meta-GGA r²SCAN and the screened hybrid HSE06 each relaxed all the atoms, at a fixed lattice. The learned potential PET-MAD, which knows no charge, relaxed 76 starts near this site and proposed 29 forms. Rough neutral single points, and then the relaxed states' orbitals, suggested which charges could be stable with the Fermi level between about -1.6 and 2.5 eV on HSE06's scale below. No charge past ±4 was tried, nor past ±2 in a cell that differs from the clean one only by an O atom or an added H. r²SCAN relaxed the likeliest forms, and some that were built by rule, with the charge +1, 0, −1 or −2. In each charge that it held, it also relaxed any new form among the lowest two that another learned potential found from those forms and 32 or more distortions. That search had two rounds, whose starts and forms are counted together, repeats included. The second had more and other distortions, and handed up to twice as many forms to r²SCAN. Where the added atom had taken a like atom's site, the atoms were numbered anew so that the interstitial comes last, if that centred the model of the images better or let a lower form at the same place count. HSE06 relaxed the lowest of them and further starts, with the charge +1, 0, −1 or −2. Each charge's lowest state was then solved again, in every functional, with a free spin and a search for lower electronic states. A charge counts only if it stays at the defect. Its periodic images are removed by this study's own solution of Komsa and Pasquarello's model, with a Gaussian charge and a fitted dipole between layers of calculated permittivity, lined up at the far atoms. As a check, HSE06 relaxed each state again in a cell of twice the area, without that search. A layer's band edges are calculated apart, in the same functional on a k-mesh, and lined up by the potential at its inner atoms. They are the bulk material's, and lack a thin layer's confinement, though a monolayer's are those of the lone sheet. A crystal's have r²SCAN's shift from spin–orbit coupling, which nothing else has, and a glass's lie in the tails of its bands. No energy has vibrations or temperature.", "known_errors": "Against 10 measured levels of dangling bonds at Si and SiC under SiO₂, HSE06 was 0.58 eV off on average (28% of the gap). That failed our check, as it did no better between like cases than predicting no change. On Si its +1/0 levels were on average 0.31 eV too low (28%), and its 0/−1 levels 0.13 eV too high (12%). On SiC those of a C adatom over a second-layer C, which may not be the measured centre, were 2.01 eV too high (62%). Against 46 measured levels of main-group defects in bulk crystals, placed in the middle of such stacks' channels, HSE06 gave a value for 43, and was 0.13 eV off on average (7% of the gap). That missed our marks, but beat predicting no change between like cases. Against 24 measured levels of transition metals placed likewise, HSE06 was 0.18 eV off on average (13% of the gap). That passed our check. Against 9 measured levels in insulators, which are less surely assigned, HSE06 gave a value for 7, and was 0.54 eV off on average (8% of the insulator's calculated gap), mostly too low. That missed our marks, but beat predicting no change between like cases. Against 36 measured valence offsets at insulators, HSE06 was 0.73 eV off on average (36% of their size), mostly too low. That missed our marks, but beat predicting no change between like cases. HSE06's isotropic hyperfine couplings were a median of 22% from 9 measured ones. That missed our marks, but beat predicting no change between like cases. This stack's HSE06 barrier for holes from amorphous HfO₂ into amorphous SiO₂, as a mean over its interfaces, is 0.54 eV (53%) under the median of 2 laboratories' measurements. A 4×4 k-mesh moved r²SCAN's formation energies of seven defects by up to 0.03 eV (about 1%) in a stack on Si that is 12 Å wide, and a Si vacancy's by 0.18 eV (about 5%) in one of 11 Å. The search for forms had one round unless the method says two, and it can miss a lower one, above all in a glass. After one round, a harder search put some charge over 0.1 eV lower in r²SCAN in 18 of 70 random defects, by 0.55 eV on average (19% of those formation energies) and up to 1.3. After two, a third round did so in 8 of 50 others, by 0.47 eV on average (23% of those formation energies) and up to 1.0. A state with fewer than two unpaired electrons had our DFT code's light search for lower electronic states, and its standard one lowered none of 180 such states. In 139 defects, VASP's r²SCAN levels on the same structures differed by 0.02 eV on average (0.8% of the first layer's HSE06 gap).", "notes": ["In HSE06's charge 0 and −1 the defect's rebonding has left Si84 short of a bond, about 5 Å away and 1.7 Å into the Si₀.₇₅Ge₀.₂₅ from interface 1, the upper (001) face of Si₀.₇₅Ge₀.₂₅ under SiO₂. In charge −1 an unpaired electron is centred there. In HSE06's charge 0 the defect's rebonding has left Si86 short of a bond, about 4 Å away and 1.7 Å into the Si₀.₇₅Ge₀.₂₅ from interface 1, the upper (001) face of Si₀.₇₅Ge₀.₂₅ under SiO₂. A carrier on such an atom counts as staying at the defect, but the place given and the model of the images don't follow it there. ", "A cell of twice the area moves HSE06's energy of charge 0 by +0.39 eV and −1 by +0.18 eV, so the values aren't converged to better than that.", "The defect may have further levels in its own layer's wider gap, since a charge whose orbital lies in the bands of Si₀.₇₅Ge₀.₂₅ can't be kept on it here.", "In charge −2 it lies 0.8 Å into the amorphous HfO₂ from interface 2, the first interface of SiO₂ with HfO₂.", "At a level outside the gap of Si₀.₇₅Ge₀.₂₅, one of the two charges would in time give its carrier to those bands. It stays at the defect here, since this thin cell's gap is wider or its own atoms hold it."], "conventions": "Edges, levels and orbitals count from each functional's own valence edge of Si₀.₇₅Ge₀.₂₅, where that layer comes nearest to the defect. A formation energy has the Fermi level there, and exchanges atoms with O₂ molecules. Atoms keep their numbers in the clean stack. The near atoms' places count from the defect's centre, with z across the layers. Each is at its periodic image nearest that, so a bond may cross the cell's edge. An IAO charge is an atom's charge in our DFT code's intrinsic atomic orbitals. A distortion includes any shift of whole layers against each other, which so small a cell can exaggerate.", "band_edges_eV": {"HSE06": {"Si₀.₇₅Ge₀.₂₅": {"valence": 0.0, "conduction": 0.91}, "amorphous SiO₂": {"valence": -4.17, "conduction": 3.3}, "amorphous HfO₂": {"valence": -3.45, "conduction": 2.1}}, "HISS": {"Si₀.₇₅Ge₀.₂₅": {"valence": 0.0, "conduction": 1.17}, "amorphous SiO₂": {"valence": -4.68, "conduction": 3.86}, "amorphous HfO₂": {"valence": -3.9, "conduction": 2.45}}, "TASK": {"Si₀.₇₅Ge₀.₂₅": {"valence": 0.0, "conduction": 0.84}, "amorphous SiO₂": {"valence": -3.94, "conduction": 4.56}, "amorphous HfO₂": {"valence": -3.18, "conduction": 2.13}}, "r²SCAN": {"Si₀.₇₅Ge₀.₂₅": {"valence": 0.0, "conduction": 0.57}, "amorphous SiO₂": {"valence": -3.56, "conduction": 2.81}, "amorphous HfO₂": {"valence": -2.92, "conduction": 1.53}}, "G₀W₀ from HSE06, in the bulk crystal, on HSE06's scale, with no like correction to the defect's levels": {"known_error": "G₀W₀'s edges aren't shown to be better than the hybrids'. It has no vertex terms or vibrations, its gap of Si is 1.41 eV, or 26% over the 1.12 measured at room temperature, and a start from r²SCAN made seven crystals' gaps 6 to 15% narrower.", "Si₀.₇₅Ge₀.₂₅": {"valence": -0.55, "conduction": 0.63}}}, "lowest held charges as the Fermi level rises through the gap of Si₀.₇₅Ge₀.₂₅": {"HSE06": ["−2"], "HISS": ["−2"], "TASK": ["−2"], "r²SCAN": ["−2"]}, "charge_transition_levels": [{"charges": "0/−1", "eV": {"TASK": 0.49, "r²SCAN": 0.43}, "against Si₀.₇₅Ge₀.₂₅": {"in the gap": ["HSE06", "HISS", "TASK", "r²SCAN"]}, "in_HSE06": {"both_charges_can_be_the_lowest": false, "mass_weighted_distortion_angstrom_root_u": 1.8, "from the edges of Si₀.₇₅Ge₀.₂₅, eV": {"under_conduction": 0.36}, "from the edges of amorphous SiO₂, eV": {"over_valence": 4.73, "under_conduction": 2.75}, "from the edges of amorphous HfO₂, eV": {"over_valence": 4.01, "under_conduction": 1.54}, "at the fixed atoms of charge −1": {"vertical_level_eV": 0.41, "relaxation_energy_eV": 0.15}, "eV in a cell of twice the area": 0.35}}, {"charges": "0/−2", "eV": {"HSE06": -0.38, "HISS": -0.34}, "against Si₀.₇₅Ge₀.₂₅": {"under the valence edge": ["HSE06", "HISS", "TASK", "r²SCAN"]}, "in_HSE06": {"both_charges_can_be_the_lowest": true, "mass_weighted_distortion_angstrom_root_u": 24.8, "note": "The two charges differ in their bonds, so the distortion and any relaxation energy include that rebonding, which may have a barrier.", "from the edges of Si₀.₇₅Ge₀.₂₅, eV": {"over_valence": -0.38, "under_conduction": 1.29}, "from the edges of amorphous SiO₂, eV": {"over_valence": 3.79, "under_conduction": 3.68}, "from the edges of amorphous HfO₂, eV": {"over_valence": 3.08, "under_conduction": 2.48}}}, {"charges": "−1/−2", "eV": {"TASK": -1.61, "r²SCAN": -1.51}, "against Si₀.₇₅Ge₀.₂₅": {"under the valence edge": ["HSE06", "HISS", "TASK", "r²SCAN"]}, "in_HSE06": {"both_charges_can_be_the_lowest": false, "mass_weighted_distortion_angstrom_root_u": 24.5, "note": "The two charges differ in their bonds, so the distortion and any relaxation energy include that rebonding, which may have a barrier.", "from the edges of Si₀.₇₅Ge₀.₂₅, eV": {"under_conduction": 2.22}, "from the edges of amorphous SiO₂, eV": {"over_valence": 2.86, "under_conduction": 4.61}, "from the edges of amorphous HfO₂, eV": {"over_valence": 2.14, "under_conduction": 3.41}, "at the fixed atoms of charge −1": {"relaxation_energy_eV": 2.66}, "eV in a cell of twice the area": -1.47}}], "U = E(q+1) + E(q−1) − 2E(q), in eV, by q": {"−1": {"HISS": -2.0, "TASK": -2.1}}, "charge_states": [{"charge": "0", "formation_energy_eV": {"HSE06": -1.26, "HISS": -1.21, "r²SCAN": -1.74}, "in_HSE06": {"net_spin_moment_mu_B": 0, "atoms": [{"atom": "O290", "bonds_angstrom": {"Si95": 1.635, "Si94": 1.699}, "bond_angles_degrees": [116.1], "iao_charge": -0.93}, {"atom": "Si84", "bonds_angstrom": {"Si76": 2.354, "Ge79": 2.376, "Si92": 2.398}, "bond_angles_degrees": [98.1, 107.0, 125.6], "iao_charge": -0.02, "iao_charge_in_the_clean_stack": -0.1}, {"atom": "Si95", "bonds_angstrom": {"O106": 1.625, "O99": 1.627, "O290": 1.635, "Si85": 2.374}, "bond_angles_degrees": [86.9, 104.3, 106.9, 109.0, 118.1, 126.6], "iao_charge": 1.41, "iao_charge_in_the_clean_stack": 1.07}, {"atom": "Si86", "bonds_angstrom": {"Si78": 2.338, "Ge73": 2.398, "Si89": 2.402}, "bond_angles_degrees": [99.7, 104.9, 112.3], "iao_charge": -0.1, "iao_charge_in_the_clean_stack": -0.13}, {"atom": "Si94", "bonds_angstrom": {"O105": 1.642, "O97": 1.647, "O290": 1.699, "Si85": 2.439}, "bond_angles_degrees": [83.5, 95.7, 99.4, 114.2, 119.1, 126.2], "iao_charge_in_the_clean_stack": 1.07}], "new_bonds_angstrom": {"Si94–O290": 1.7, "Si95–O290": 1.64}, "broken_bonds_angstrom": {"Si84–Si95": 3.32, "Si86–Si94": 2.76}, "largest_move_of_a_host_atom_angstrom": {"within 5 Å": 0.85, "beyond": 0.14}, "included_correction_for_periodic_images_eV": -0.01, "near_atoms_angstrom": {"O290": [0.0, 0.0, 0.0], "Si95": [-1.36, 0.65, -0.63], "Si94": [-1.32, -0.84], "O97": [2.22, -0.83], "O105": [0.26, -2.53, 0.2], "O99": [-1.05, 2.24, -0.71], "O106": [-2.58, 0.46, 0.42], "Si251": [-0.03, -2.12, 1.75], "Si85": [-0.94, -0.67, -2.56], "O220": [-1.52, -1.47], "O237": [1.32, -1.33, 2.23], "O129": [2.2, 1.12, 1.7], "Si160": [-2.56, -0.24, 1.88], "Si96": [0.33, 3.11, -0.85], "Si91": [3.13, 0.45, -1.25], "O107": [0.97, 3.24], "Si217": [2.61, -0.31, 2.36], "Si86": [1.78, -3.34, -2.36], "Si84": [-3.71, 2.19, -2.41], "Ge73": [3.14, -2.1, -3.9], "Ge79": [-2.19, 3.44, -3.74], "Si89": [3.5, -4.55, -1.2], "Si78": [0.47, -4.73, -3.71], "Si92": [-4.64, 4.01, -1.15], "Si76": [-4.91, 0.78, -3.87]}}, "change of HSE06's formation energy in a cell of twice the area, eV": 0.39, "higher_forms_without_the_electronic_search": {"r²SCAN": [{"eV_higher": 1.04, "net_spin_moment_mu_B": 0, "new_bonds_angstrom": {"Si94–O290": 1.61, "Si251–O290": 1.86}, "broken_bonds_angstrom": {"Si86–Si94": 3.28}}, {"eV_higher": 2.71, "net_spin_moment_mu_B": 0, "new_bonds_angstrom": {"Si119–O290": 1.65, "O272–O290": 1.47}, "broken_bonds_angstrom": {"Si119–O272": 2.53}}, {"eV_higher": 2.8, "net_spin_moment_mu_B": 0, "new_bonds_angstrom": {"Si217–O290": 1.67, "O237–O290": 1.48}, "broken_bonds_angstrom": {"Si217–O237": 2.5}}, {"eV_higher": 3.16, "net_spin_moment_mu_B": 0, "new_bonds_angstrom": {"Si217–O290": 1.67, "O237–O290": 1.46}, "broken_bonds_angstrom": {"Si217–O237": 2.65}}, {"eV_higher": 3.78, "net_spin_moment_mu_B": 0, "new_bonds_angstrom": {"O156–O290": 1.49, "Si189–O290": 1.64}}]}}, {"charge": "−1", "in_HSE06": {"net_spin_moment_mu_B": 1, "atoms": [{"atom": "O290", "bonds_angstrom": {"Si95": 1.633, "Si94": 1.751}, "bond_angles_degrees": [116.5], "iao_charge": -0.94}, {"atom": "Si84", "bonds_angstrom": {"Si76": 2.36, "Ge79": 2.394, "Si92": 2.396}, "bond_angles_degrees": [95.9, 104.1, 122.1], "iao_charge": -0.09, "iao_charge_in_the_clean_stack": -0.1}, {"atom": "Si95", "bonds_angstrom": {"O99": 1.631, "O290": 1.633, "O106": 1.634, "Si85": 2.34}, "bond_angles_degrees": [86.2, 105.2, 105.8, 108.3, 119.4, 127.3], "iao_charge": 1.39, "iao_charge_in_the_clean_stack": 1.07}], "new_bonds_angstrom": {"Si94–O290": 1.75, "Si95–O290": 1.63}, "broken_bonds_angstrom": {"Si84–Si95": 3.25}, "largest_move_of_a_host_atom_angstrom": {"within 5 Å": 0.88, "beyond": 0.17}, "hirshfeld_spins": {"Si84": 0.4, "Si86": 0.07}, "hyperfine_couplings_MHz": [{"atom": "Si84", "isotope": "Si-29", "isotropic": -276.8, "principal_values": [-381.2, -226.4, -222.7]}, {"atom": "Si86", "isotope": "Si-29", "isotropic": -35.2, "principal_values": [-58.7, -23.7, -23.1]}, {"atom": "Si95", "isotope": "Si-29", "isotropic": -24.5, "principal_values": [-30.5, -21.9, -21.1]}, {"atom": "Si76", "isotope": "Si-29", "isotropic": -16.3, "principal_values": [-22.7, -14.2, -11.9]}], "localised_orbitals": [{"eV": 0.51, "spin": "up", "filling": 1.0, "share_on_the_near_atoms": 0.46, "largest_shares": {"Si84": 0.17, "Si86": 0.12, "Si85": 0.08, "Si94": 0.06}}, {"eV": 1.39, "spin": "down", "filling": 0.0, "share_on_the_near_atoms": 0.57, "largest_shares": {"Si84": 0.3, "Si86": 0.06, "Si92": 0.06, "Si85": 0.05}}], "included_correction_for_periodic_images_eV": -0.03, "near_atoms_angstrom": {"O290": [-0.01, -0.09, 0.0], "Si95": [-1.33, 0.61, -0.64], "Si94": [0.68, -1.42, -0.91], "O97": [2.23, -0.82], "O99": [-1.01, 2.21, -0.67], "O105": [0.26, -2.57, 0.21], "O106": [-2.57, 0.45, 0.42], "Si251": [-0.03, -2.11, 1.72], "Si85": [-0.91, -0.68, -2.54], "O220": [-1.53, -1.48, 1.9], "O237": [1.32, -1.32, 2.23], "O129": [2.2, 1.13, 1.7], "Si160": [-2.56, -0.25], "Si96": [0.34, 3.11, -0.86], "Si91": [3.13, 0.44, -1.27], "O107": [0.99, 3.27, 0.65], "Si217": [2.6, -0.31, 2.33], "Si84": [-3.67, 2.12, -2.33], "Ge79": [-2.21, 3.41, -3.72], "Si92": [-4.64, 3.99, -1.19], "Si76": [-4.9, 0.8, -3.86]}}, "change of HSE06's formation energy in a cell of twice the area, eV": 0.18, "higher_forms_without_the_electronic_search": {"r²SCAN": [{"eV_higher": 0.71, "net_spin_moment_mu_B": 1, "new_bonds_angstrom": {"Si94–O290": 1.62, "Si251–O290": 1.82}, "broken_bonds_angstrom": {"Si86–Si94": 3.15}}]}}, {"charge": "−2", "formation_energy_eV": {"HSE06": -2.01, "HISS": -1.88, "r²SCAN": -2.82}, "in_HSE06": {"net_spin_moment_mu_B": 0, "atoms": [{"atom": "O290", "bonds_angstrom": {"Hf182": 1.936, "Hf140": 1.973}, "bond_angles_degrees": [113.1], "iao_charge": -0.73}], "new_bonds_angstrom": {"Hf140–O290": 1.97, "O190–Hf230": 2.44, "Hf239–O286": 2.16, "Hf245–O249": 2.54}, "largest_move_of_a_host_atom_angstrom": {"beyond": 0.5}, "localised_orbitals": [{"eV": -2.69, "spin": "both", "filling": 1.0, "share_on_the_near_atoms": 0.47, "largest_shares": {"O290": 0.23, "O125": 0.12, "O273": 0.06, "O164": 0.04}}], "included_correction_for_periodic_images_eV": -0.38, "near_atoms_angstrom": {"O99": [-0.75, -0.64], "O220": [-1.17, 1.42], "O97": [2.01, -0.76, -0.78], "Si94": [0.88, -1.2], "Si95": [0.96, -1.02], "Si85": [-0.85, -2.33], "Si251": [-0.03, -2.1, 1.62], "O105": [0.32, -2.64, 0.12], "O129": [2.26, 0.98, 1.45], "O106": [-2.75, 0.39], "O237": [1.36, -1.38, 2.11], "Si160": [-2.52, -0.13, 1.79], "Si96": [0.46, 3.0, -0.88], "Si91": [3.11, 0.37, -1.29], "O107": [1.14, 3.22, 0.59], "Si217": [2.64, -0.37, 2.28], "Hf140": [-1.75, 4.28, 5.32], "Hf182": [-1.29, -3.92, 7.11], "O290": [-0.53, 5.3, 6.49]}}, "change of HSE06's formation energy in a cell of twice the area, eV": 0.01, "higher_forms_without_the_electronic_search": {"r²SCAN": [{"eV_higher": 1.25, "net_spin_moment_mu_B": 0, "new_bonds_angstrom": {"Si138–O290": 1.62, "Hf140–O164": 1.95, "Hf140–O290": 2.44, "Si269–O290": 1.85}, "broken_bonds_angstrom": {"Si138–O164": 2.88, "O139–Hf140": 3.45}}, {"net_spin_moment_mu_B": 0, "new_bonds_angstrom": {"Si138–O290": 1.62, "Hf140–O164": 1.95, "Si251–O290": 1.72}, "broken_bonds_angstrom": {"Si138–O164": 3.02, "O139–Hf140": 3.25}}, {"eV_higher": 2.13, "net_spin_moment_mu_B": 0, "new_bonds_angstrom": {"O121–Hf239": 2.34, "Si189–O290": 1.74, "O190–Hf230": 2.74, "Si217–O290": 1.88, "Hf245–O249": 2.6, "Hf260–O290": 2.17}, "broken_bonds_angstrom": {"Hf239–O273": 2.87, "Hf239–O286": 3.3}}, {"eV_higher": 2.44, "net_spin_moment_mu_B": 0, "new_bonds_angstrom": {"Si94–O290": 1.75, "Si95–O290": 1.67}, "broken_bonds_angstrom": {"Si84–Si95": 2.91}}, {"eV_higher": 2.81, "net_spin_moment_mu_B": 0, "new_bonds_angstrom": {"Si94–O290": 1.7, "Si251–O290": 1.75}}]}}], "to_add_to_HSE06's_formation_energies_eV": {"with O from amorphous SiO₂ that is in equilibrium with the element Si": 4.29}, "charges_tried_and_not_held": {"HSE06": {"+1": "a hole lay in the stack's own filled states, wholly or in part"}, "r²SCAN": {"+1": "a hole lay in the stack's own filled states, wholly or in part"}}, "agreement_of_the_functionals": {"formation_energies_of_one_sign": "3 of 3"}, "run_times": ["r²SCAN relaxation in our DFT code, 16 runs (289 to 290 atoms): 191 to 1,269 s each on 16 vCPUs (AMD EPYC, AMD EPYC 9755, Intel Xeon).", "search of the defect's forms with the learned potential PET-MAD, 2 runs (290 atoms): 671 to 1,138 s each on 16 vCPUs (AMD EPYC).", "r²SCAN single point with a search for lower states in our DFT code, 2 runs (289 to 290 atoms): 242 to 255 s each on 32 vCPUs (AMD EPYC).", "r²SCAN rough single points on the proposed forms in our DFT code, 8 runs (290 atoms): 92 to 372 s each on 16 vCPUs (AMD EPYC 9755, AMD EPYC 9R45, Intel Xeon, Intel Xeon 6975P-C).", "r²SCAN relaxation in our DFT code, 4 runs (290 atoms): 225 to 549 s each on 32 vCPUs (AMD EPYC, Intel Xeon).", "relaxations with a learned potential, and not DFT, 6 runs (290 atoms): 6 to 20 s each on one shared H100.", "r²SCAN relaxation in our DFT code, 4 runs (289 to 290 atoms): 27 to 38 s each on one H100.", "r²SCAN single point with a search for lower states in our DFT code, 7 runs (290 atoms): 21 to 36 s each on one H100.", "HSE06 relaxation in our DFT code, 2 runs (289 to 290 atoms): 642 to 1,028 s each on 32 vCPUs (AMD EPYC, Intel Xeon).", "HSE06 single point with a search for lower states in our DFT code (289 atoms): 87 s on one H200.", "HSE06 relaxation in our DFT code, 7 runs (290 to 579 atoms): 26 to 156 s each on one H100.", "HSE06 single point with a search for lower states in our DFT code, 8 runs (290 atoms): 73 to 238 s each on one H100.", "HISS single point with a search for lower states in our DFT code, 4 runs (289 to 290 atoms): 100 to 169 s each on one H100.", "TASK single point with a search for lower states in our DFT code, 3 runs (290 atoms): 29 to 54 s each on one H100.", "TASK single point with a search for lower states in our DFT code (289 atoms): 222 s on 32 vCPUs (AMD EPYC)."]}